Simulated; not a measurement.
{"formula": "CuSc5S8", "space_group": "F-43m", "property": "lattice thermal conductivity", "of": {"temperature_K": 300}, "method": {"name": "the phonons' Boltzmann equation with three-phonon, four-phonon and isotope scattering, and wave-like tunnelling between branches, on forces from r²SCAN", "program": "The DFT code, phono3py 4.13 and FourPhonon 1.3, with our own scripts for the force constants", "known_error": "In our test of r²SCAN near 300 K on 44 crystals that are bonded in three dimensions, it lay typically 13% above single crystals' measured values and 50% above polycrystals', and one in ten was off by a factor of 2."}, "notes": ["The crystal is taken as perfectly ordered, and any mixing of its elements on one kind of site, as in a solid solution, would usually lower the conductivity, and greatly if their masses differ widely.", "The conductivity is a mean over directions, for the perfect lattice as it is at 0 K, whether or not that survives to this temperature.", "The force constants were fitted to the forces in 56 randomly displaced supercells, with Born charges found by perturbation theory with r²SCAN.", "The strongest bonds set the cubic forces' share, which says little of a loosely held atom.", "The carriers' medians are weighted by the heat that each mode carries, and that of the free path needn't be the product of the other two. These medians follow whichever modes still carry the heat, so more scattering can raise them.", "Branches are counted from the lowest at each wavevector.", "The phonons' mesh has 729 wavevectors, and a listed mode's share of the heat is that of all its equivalent wavevectors together. The modes nearest Γ also stand for the longer waves that the mesh misses, so their shares, and those of the lowest frequencies, depend on the mesh.", "Tunnelling between branches is in the conductivity, and is left out of the shares of the heat and of the medians.", "An element's sites are numbered in the order in which the structure lists them.", "Wavevectors q are in the reciprocal axes of the conventional cell.", "The remaining notes are on the crystal's structure and ground state.", "r²SCAN puts Cu's and Ag's filled d levels too high, so such a compound's gap is typically 0.6 to 1.1 eV too narrow, and can close."], "structure": {"cell": {"a": 10.577}, "sites": [["Cu", "4a", 0, 0, 0], ["Sc", "4c", 0.25, 0.25, 0.25], ["Sc", "16e", 0.6304, 0.6304, 0.6304], ["S", "16e", 0.3832, 0.3832, 0.3832], ["S", "16e", 0.8715, 0.8715, 0.8715]], "relaxed_in": "r²SCAN", "starting_structure": "a calculated one from the Alexandria database"}, "values": {"conductivity_W_per_m_K": 4.2, "isotopically_pure_conductivity_W_per_m_K": 4.2, "conductivity_in_100_nm_grains_W_per_m_K": 2.5, "frequency_below_which_heat_is_carried_in_100_nm_grains_cm-1": {"50%": 59, "90%": 157}, "percent_of_heat_by_the_lowest_three_branches_in_100_nm_grains": 78, "lattice_thermal_diffusivity_mm2_per_s": 2.4, "isochoric_heat_capacity_MJ_per_m3_K": 1.77, "heat_carriers": {"median_free_path_nm": 63, "median_speed_km_per_s": 2.8, "median_lifetime_ps": 19, "percent_of_heat_capacity_that_carries_half_the_heat": 0.6}, "frequency_below_which_heat_is_carried_cm-1": {"50%": 44, "90%": 131}, "percent_of_heat_by_frequency_cm-1": {"0 to 20": 10, "20 to 40": 34, "40 to 60": 24, "60 to 80": 17, "80 to 100": 3, "100 to 120": 1, "120 to 140": 3, "140 to 160": 3, "160 to 180": 1, "over 180": 4}, "percent_of_heat_by_branch": {"1": 30, "2": 35, "3": 21, "4": 1, "5": 0, "6": 1, "7 to 42": 12}, "modes_that_carry_the_most_heat": [{"branch": 3, "at": "q = (1/9, 1/9, 1/9)", "equivalent_wavevectors": 8, "frequency_cm-1": 39, "speed_km_per_s": 6.2, "lifetime_ps": 34, "percent_of_heat": 9.2}, {"branch": 2, "at": "q = (1/9, 1/9, 1/9)", "equivalent_wavevectors": 8, "frequency_cm-1": 17, "speed_km_per_s": 2.8, "lifetime_ps": 96, "percent_of_heat": 5.2}, {"branch": 1, "at": "q = (1/9, 1/9, 1/9)", "equivalent_wavevectors": 8, "frequency_cm-1": 17, "speed_km_per_s": 2.8, "lifetime_ps": 96, "percent_of_heat": 5.2}, {"branch": 2, "at": "q = (1/3, 1/9, 1/9)", "equivalent_wavevectors": 24, "frequency_cm-1": 36, "speed_km_per_s": 2.8, "lifetime_ps": 36, "percent_of_heat": 4.3}, {"branch": 1, "at": "q = (1/3, 1/9, 1/9)", "equivalent_wavevectors": 24, "frequency_cm-1": 35, "speed_km_per_s": 3.1, "lifetime_ps": 30, "percent_of_heat": 4.3}, {"branch": 2, "at": "q = (2/9, 2/9, 0)", "equivalent_wavevectors": 12, "frequency_cm-1": 33, "speed_km_per_s": 3.3, "lifetime_ps": 48, "percent_of_heat": 4.2}, {"branch": 3, "at": "q = (2/9, 0, 0)", "equivalent_wavevectors": 6, "frequency_cm-1": 41, "speed_km_per_s": 5.7, "lifetime_ps": 21, "percent_of_heat": 3.5}, {"branch": 1, "at": "q = (2/9, 0, 0)", "equivalent_wavevectors": 6, "frequency_cm-1": 23, "speed_km_per_s": 3.2, "lifetime_ps": 68, "percent_of_heat": 3.4}], "heat_capacity_weighted_anharmonic_linewidth_percent_of_frequency": 2.0, "cubic_forces_at_classical_thermal_displacements_percent_of_harmonic": 20, "four_phonon_percent_of_heat_carrying_phonons_scattering": 8, "tunnelling_percent_of_conductivity": 6}, "ground_state": {"method": "r²SCAN", "program": "dft", "energy_above_hull_meV_per_atom": 40, "magnetic_order": "none"}, "notes_on_the_results": {"notes": ["The conductivity would be 9% higher without four-phonon scattering, and unchanged in the relaxation-time approximation.", "Our own correction for the longest sound waves, which phono3py's mesh samples poorly, gives 14% of the conductivity.", "The grains' walls are taken to scatter every phonon. The conductivity in grains includes 0.25 W/(m K) of tunnelling, which was calculated again with the walls' scattering added to the modes' widths.", "Tunnelling isn't calculated again for the mean values without four-phonon scattering and with one isotope of each element, but is held at 0.26 W/(m K).", "By the fitted force constants, the lowest optical mode at Γ is 97 cm⁻¹, with 60% of its kinetic energy on Sc (60% on Sc2) and 40% on S (23% on S2 and 17% on S1); and the lowest mode of the waves that double the cell, at L, is 59 cm⁻¹, moving the atoms mostly across the wavevector, with 45% of its kinetic energy on S (22% on S2 and 22% on S1), 42% on Sc (37% on Sc2) and 13% on Cu. A mode can be low because its atoms are heavy, so these shares needn't show which atom is held most loosely.", "A separate calculation of its harmonic spectrum, by frozen waves, found no imaginary mode at its own wavevectors."]}, "run_times": {"this_property": ["Drawing of randomly displaced supercells: 1 s on 4 vCPUs (Intel Xeon).", "r²SCAN single point, 60 runs: from 7 s (42 atoms, 9 k-points) to 33 s (70 atoms, 12 k-points) on 16 vCPUs (AMD EPYC), summing to 17 min.", "r²SCAN DFPT permittivity and Born charges with their ground state (14 atoms, 5×5×5 k-mesh, further k-points of its own for the field's response): 20 s on 4 vCPUs (Intel Xeon 6975P-C).", "phono3py and FourPhonon, phonon Boltzmann transport with three-phonon scattering and randomly sampled four-phonon processes, after a fit of force constants to given forces (14 atoms, 729 three-phonon q-points): 2.7 min on 16 vCPUs (AMD EPYC).", "Together these used 5.3 vCPU-hours."]}}